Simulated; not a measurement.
{"step": "Rh(CH2CHCH2)3* → Rh(CH2CHCH2)2* + CH2CHCH2*", "covered_by": "H*, 8 in the cell, or 5.1 a nm²", "face": "Rh(111)", "about": "Part of a network of reactions for the thermal atomic layer deposition of Rh on itself. The slab was cut from the crystal at rev-vdW-DF2's lattice (a = 3.811 Å), and is 6.6 Å thick, with its lowest 50% of atoms held. In rev-vdW-DF2's tests of this slab with Cl, CO and an adatom, a finer k-mesh than the energies' moved an energy of adsorption by up to 0.01 eV (0.6%), a wider cell (where the site was the same) by 0.04 eV (2.1%), and more held layers by 0.06 eV (3.0%), where the percentages are of those energies' mean size. The clean slab has no moment in rev-vdW-DF2, but r²SCAN+rVV10 has a magnetic state that is 3 meV an atom lower, which isn't used.", "method": "Plane-wave PAW DFT in our DFT code. rev-vdW-DF2 made the structures and vibrations, from starts that learned potentials proposed, and r²SCAN+rVV10, optB88-vdW and RPBE are single points on those structures. optB88-vdW is close kin to rev-vdW-DF2, so their agreement shows little. RPBE has no dispersion, so it binds large fragments too weakly, to the slab and to each other. A star marks what is adsorbed. Energies are electronic, with no zero-point energy unless they say so. PET-MAD ran with D3 dispersion. The slab is Rh100, with its lowest 50 atoms held, in a cell of 1.57 nm² by 27.5 Å, with a dipole correction. Its k-mesh is 2×2 shifted for structures and 3×3 for energies, which are extrapolated from a Gaussian smearing of 0.2 eV. Each energy had a search for lower electronic states. rev-vdW-DF2's also tested for a magnet, and the other methods have spin only where it found one. In a bond or a structure the slab's atoms are marked (s) and the layer's (l), and z is from the slab's highest atom under the layer alone. Atoms count as bonded within 1.22 times the sum of their covalent radii plus 0.1 Å, and hollows of different stacking aren't told apart. Wavenumbers are with the slab held still, so by the reduced mass the stretch of a bond to one of its atoms is too low, by up to about half where that atom is much the lighter. The layer is held still too, so the stretch of a heavy atom's bond to one of its light atoms can be several times too low. The layer's copies are spectators, and whatever the equation names is added to them. Every structure has that same count, which stay whole on the slab but are arranged anew, and its energy is taken against the layer alone, as its own search arranged it, which needn't be the lowest way. What is added can squeeze the spectators into the rest of a small cell, which can cost more than on a wide face at this coverage. Only a metal atom that is added, bare or in a complex, may bond to spectators, and not if one of its ligands is their like. Any other bond to one counts as another species, and so as another step. Whether such a layer would form, or last at a process's temperature, isn't tested here. Each reactant and product is at its lowest found, in a cell of its own with the whole layer. But Rh(CH2CHCH2)3* was sought by landing the free molecule, so a lower form may lie behind a barrier. A path may pass through such a form, and the values still count from the given one.", "the_layer_alone_in_rev-vdW-DF2": {"copies_by_their_bonds": {"H to 3 Rh": 8}}, "search": "The learned potential PET-MAD began 32 scans, tried tops in 32 further arrangements of the spectators, and refined the lowest. A further search put DFT's top on the clean face among the spectators. Another search began from a low pose of Rh(CH2CHCH2)3* that DFT had relaxed. DFT tried only the lowest few paths, and a lower one may exist. Moves between sites, of the spectators too, are taken to be faster than the step.", "known_errors": ["Against 15 barriers of small molecules on Ru, Rh, Ir and NiAl, derived from measurements (three are those of functionals that match molecular beams, one of them RPBE), the mean absolute error was 0.41 eV (46% of the mean size) in rev-vdW-DF2, 0.50 (55%) in r²SCAN+rVV10, 0.35 (39%) in optB88-vdW and 0.16 (18%) in RPBE. On average rev-vdW-DF2 put the 7 from the gas 0.56 eV (77%) too low, the 5 splittings on the surface 0.29 eV (31%) too low and the 3 recombinations 0.28 eV (22%) too high. In rev-vdW-DF2, 29 differences between them of over 0.2 eV (0.87 on average) were 58% off, and 86% had the right sign. So rev-vdW-DF2 missed our pass mark (0.2 eV and 25%, with differences under 50% off and 85% right in sign). RPBE met it. Trends between faces are barely tested. No measured case had a halogen, a precursor or a large ligand, or was on Mo or a silicide.", "In all 26 whole reactions that were checked against tabulated enthalpies (of metal halides, carbonyls and RuO₄), all four methods put the way from the gaseous precursor to the film too far uphill, by a mean 1.6 to 1.9 eV a molecule (47% to 57% of the mean size). Their spread doesn't show this error, and how it's shared among the steps is unknown.", "That check is of clean faces. Among spectators only two values were checked, water's binding among O on Ru and CO's barrier to burning among O on Rh (with 0.44 of a layer, against the measured 0.5), and the mean absolute error was 0.18 eV (20% of the mean size) in rev-vdW-DF2, 0.33 (37%) in r²SCAN+rVV10, 0.18 (21%) in optB88-vdW and 0.27 (30%) in RPBE. These are too few for a pass.", "A lower arrangement may exist. A fragment that is no step's reactant has seldom had such a start.", "Of 161 random states and tops on covered faces, a search twice as long from another seed found one lower by over 0.1 eV for 29 (18%), by 1.12 eV at most, and only a higher one for 25. It found one for 1 of the 2 that had none.", "In 14 random cases with no spin in the narrower cells, VASP's r²SCAN+rVV10 gave the saddles' heights over their two ends within 0.008 eV of this program's on average (1.0% of their mean size), and 0.04 eV at worst."], "outcome": "The top is a saddle that was converged on DFT's forces, with a negative curvature along its mode. DFT relaxations from its two sides gave the structures before and after it. Those could stop at 0.05 eV/Å, so either may be a shelf and no true minimum. It's the highest point of a path of several stages, not all of which DFT followed.", "top_above_the_reactants_eV": {"clean": {"rev-vdW-DF2": 0.0, "r²SCAN+rVV10": -0.05, "optB88-vdW": 0.02, "RPBE": -0.05}}, "top_above_the_free_molecule_eV": {"clean": {"rev-vdW-DF2": -2.86, "r²SCAN+rVV10": -3.44, "optB88-vdW": -2.82, "RPBE": -0.27}}, "rates": {"about": "By transition-state theory, at kT/h over the highest in free energy of the top and the two sides, with no tunnelling, diffusion or count of equivalent paths. Where two fragments meet, a constant is per site, and is to be multiplied by both coverages. The adsorbate's atoms vibrate harmonically on a rigid slab, with imaginary modes and those under 50 cm⁻¹ raised to that, which understates the entropy of what is loosely bound. They leave out the layer's own vibrations and the entropy of its arrangements. The products apart have no energy here, so no rise to them is counted.", "°C": [200, 300, 400], "from_the_gas": {"about": "Of an ideal gas that is trapped at every collision, and then either leaves or takes this step, on 15 sites a nm². It assumes a free way to where the path begins, which may be a ready hole in the layer, so the real chance may be orders of magnitude lower.", "collisions_per_site_and_s_at_10_Pa": [5400.0, 4900.0, 4500.0], "log10_chance_per_collision_if_the_way_in_is_free": {"rev-vdW-DF2": [0.0, 0.0, 0.0], "r²SCAN+rVV10": [0.0, 0.0, 0.0], "optB88-vdW": [0.0, 0.0, 0.0], "RPBE": [-7.6, -7.2, -6.9], "range": [7.6, 7.2, 6.9], "range_without_RPBE": [0.0, 0.0, 0.0]}}}, "in_rev-vdW-DF2": {"apart": {"Rh(CH2CHCH2)3*": "Rh to 3 Rh; C to 1 Rh (×3); C to 2 Rh; H to 1 Rh"}, "along_the_path": {"before": {"eV_against_the_top_on_the_structures_mesh": -0.01, "parting_Rh1–C10_Å": 2.53, "bonded": "Rh to 3 Rh; C to 2 Rh; H to 1 Rh; C to 1 Rh (×4)"}, "top": {"eV_against_the_top_on_the_structures_mesh": 0.0, "parting_Rh1–C10_Å": 2.78, "bonded": "Rh to 3 Rh; C to 2 Rh (×2); H to 1 Rh; C to 1 Rh (×3)"}, "after": {"eV_against_the_top_on_the_structures_mesh": -0.54, "parting_Rh1–C10_Å": 4.08, "bonded": "Rh to 3 Rh; C to 1 Rh (×5)"}}, "at_the_top": {"bonds_to_the_slab_Å": {"Rh1–Rh(s)": [2.56, 2.69, 2.92], "C5–Rh(s)": [2.17, 2.46], "H6–Rh(s)": [1.93], "C7–Rh(s)": [2.1], "C10–Rh(s)": [2.15, 2.47], "C13–Rh(s)": [2.16], "C15–Rh(s)": [2.12]}, "own_bonds_Å": {"Rh1–C2": 2.12, "C2–C5": 1.49, "C5–H6": 1.15, "C5–C7": 1.48, "Rh1–H11": 1.84, "C10–H11": 1.18, "C10–C13": 1.46, "C13–C15": 1.47, "Rh1–C18": 2.15, "Rh1–C21": 2.11, "C18–C21": 1.43, "Rh1–C23": 2.25, "C21–C23": 1.41}, "bader_charge_e": -0.15, "bader_charges_e": {"Rh1": 0.34, "C2": -0.06, "C5": -0.12, "C7": -0.11, "C10": -0.2, "C13": -0.07, "C15": -0.11, "C18": -0.09, "C21": -0.06, "C23": -0.09}, "work_function_eV": {"the_layer_alone": 5.48, "with_it": 4.44}, "wavenumbers_cm-1": "81i 51 71 91 113 120 132 142 162 166 228 239 288 309 327 344 364 388 397 427 448 465 531 551 551 608 644 671 740 760 778 891 893 903 917 925 932 941 944 954 978 996 1014 1045 1069 1090 1119 1133 1156 1180 1208 1263 1318 1320 1373 1377 1387 1400 1448 1480 2015 2366 2890 2909 2916 2965 2976 2980 2992 2994 3042 3046 3047 3080 3129", "to_the_nearest_spectators_Å": ["H16–H(l) 2.48", "H8–H(l) 3.06", "H14–H(l) 3.07"], "structure_Å": "Rh1 0.00 0.00 2.20; C2 -1.87 -0.70 2.90; H3 -2.09 -0.05 3.76; H4 -1.72 -1.73 3.28; C5 -2.97 -0.64 1.90; H6 -3.29 0.46 1.85; C7 -4.17 -1.50 2.02; H8 -5.04 -1.01 2.48; H9 -3.97 -2.49 2.46; C10 1.50 -2.32 1.85; H11 0.81 -1.63 2.52; H12 2.52 -2.03 2.15; C13 1.15 -3.72 2.03; H14 1.87 -4.38 2.54; C15 -0.27 -4.08 2.07; H16 -0.48 -5.07 2.47; H17 -0.93 -3.31 2.51; C18 -0.39 1.91 3.11; H19 -1.35 1.86 3.62; H20 -0.25 2.79 2.48; C21 0.77 1.30 3.68; H22 1.76 1.66 3.41; C23 0.61 0.07 4.36; H24 -0.29 -0.15 4.93; H25 1.50 -0.49 4.65; Rh(s) -0.81 0.82 -0.09; Rh(s) 0.54 -1.56 0.07; Rh(s) 1.83 0.77 0.05; Rh(s) -3.50 0.77 -0.04; Rh(s) -2.16 -1.52 0.08; Rh(s) -4.85 -1.61 0.03; Rh(s) 1.86 -3.92 0.00; Rh(s) -0.83 -3.91 0.03; H(l) -0.83 -7.01 0.95; H(l) -7.53 -0.07 0.96; H(l) 1.94 -7.00 0.95"}}, "notes": ["The two faces' tops are bound in unlike ways, so their difference includes a change of path.", "Where a top lies below the reactants or the products, the barrier is only the rise to the higher of those."], "doubts": ["The barrier to getting through the layer from the gas has no estimate here, and may be what limits this step.", "Some of these results are doubtful; see the notes after them."], "notes_on_the_results": {"doubts": ["On PET-MAD 8 of 64 starts of Rh(CH2CHCH2)3* on the clean face broke up, so it may split as it lands. Its state is only the lowest that stayed whole."]}, "run_times": ["a search for a fragment's layers with the learned potential PET-MAD (137 atoms): 1,607 s on 16 vCPUs (AMD EPYC).", "anneals by molecular dynamics, and relaxations with a learned potential, and not DFT (108 atoms): 67 s on one shared H100.", "relaxations with a learned potential, and not DFT (108 atoms): 1 s on one shared H100.", "rev-vdW-DF2 relaxation of a slab in our DFT code, 4 runs (108 atoms): 54 to 100 s each on 16 vCPUs (AMD EPYC, Intel Xeon).", "rev-vdW-DF2 single point on a slab in our DFT code, with a search for lower electronic states, 4 runs (108 to 133 atoms): 49 to 909 s each on 16 vCPUs (AMD EPYC).", "a search for a fragment's poses with the learned potential PET-MAD (125 atoms): 641 s on 16 vCPUs (AMD EPYC).", "a search for a step's saddles with the learned potential PET-MAD, 4 runs (125 to 133 atoms): 1,717 to 4,103 s each on 16 vCPUs (AMD EPYC, Intel Xeon).", "a search for a fragment's poses among spectators with the learned potential PET-MAD (133 atoms): 327 s on 16 vCPUs (AMD EPYC).", "rev-vdW-DF2 search for a saddle and its ends in our DFT code, with the learned potential PET-MAD choosing the steps, 2 runs (133 atoms): 2,580 to 9,939 s each on 16 vCPUs (AMD EPYC, Intel Xeon).", "r²SCAN+rVV10 single point on a slab in our DFT code, with a search for lower electronic states, 2 runs (108 to 133 atoms): 271 to 526 s each on 16 vCPUs (AMD EPYC).", "optB88-vdW single point on a slab in our DFT code, with a search for lower electronic states, 2 runs (108 to 133 atoms): 90 to 465 s each on 16 vCPUs (AMD EPYC, Intel Xeon).", "RPBE single point on a slab in our DFT code, with a search for lower electronic states, 2 runs (108 to 133 atoms): 100 to 135 s each on 16 vCPUs (AMD EPYC).", "rev-vdW-DF2 force constants of an adsorbate by finite differences in our DFT code, 5 runs (133 atoms): 1,142 to 2,406 s each on 16 vCPUs (AMD EPYC, Intel Xeon)."]}